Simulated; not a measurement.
{"series": "Selective deposition: Ru(tmm)(CO)₃ [tricarbonyl(trimethylenemethane)ruthenium], after EtOH [ethanol], on two surfaces. The first is bare Ru(0001), and the second is each member in turn", "what_changes": "the second surface", "about": "These values are gathered from the members' own records, and the series may have further members that aren't given here. A pair of members is compared in the methods that have both. The methods disagree on it if two put it in opposite orders, each by more than any stated margin, and it's otherwise too close to tell if one is within that margin. Signs are counted likewise. A percentage is null where the mean size is within the margin. Agreement between methods doesn't show that they're right.", "quantities": [{"quantity": "the inhibitor's binding energy on the first clean surface less that on the second, in eV, which is negative where the first binds it more strongly", "methods_and_checks": ["Plane-wave PAW DFT, on periodic slabs. Learned potentials quenched any glass and proposed the poses and paths, and r²SCAN+rVV10 refined the lowest, so it gives the structures, bond lengths and charges. The other functionals' energies are single points on those structures, with hybrids only where the slab has a gap. A lower pose or path may exist, and only a few sorts of first reaction were searched. This method's transition states missed our check against measurements: r²SCAN+rVV10 put 18 of 19, mostly of small molecules on silicon and metals, lower against the gas than experiments do, and was off by 0.38 eV on average (76% of their mean size, or 3.7 decades in a rate at 250 °C), and rev-vdW-DF2 by 0.30 eV (59%). A second check judged r²SCAN+rVV10's mean errors by pass marks that we fixed beforehand. Its measurements are mostly of small molecules, and its desorptions mostly of weakly bound ones, near 200 K. The 55 free-energy barriers to desorption from metals were 22% off, mostly too high, which passes, but is no better than guessing one value for all (rev-vdW-DF2 was 30% off, mostly too low, and misses). Without Au and Ag r²SCAN+rVV10's error is 32%, which would miss. The 31 on bare oxides and graphite were 18% off, which passes (rev-vdW-DF2 was 29% off, and misses). The 20 prefactors of desorption were 1.5 decades off, mostly too high, which only just passes, but is no better than guessing one value for all. The 16 free-energy barriers to a first reaction on metals were 26% off, mostly too low, which misses (rev-vdW-DF2 was 26% off, mostly too low, and misses). The 14 free-energy barriers to a layer's decomposition on metals were 51% off, mostly too high, which misses, and is no better than guessing one value for all (rev-vdW-DF2 was 50% off, and misses). The worst was four times too high, in a perfect layer that left its fragments no free site, and 3 more layers gave no value. The 10 chances that a precursor reacts at a collision were 4.2 decades off, too high in 8, which misses, and is no better than guessing one value for all (rev-vdW-DF2 was 4.0 decades off, too high in 8, and misses). About half of those references are our estimates from the dose that saturates a face, whereas the calculation is for its best site. The 12 chances that H₂ or CH₄ reacts at a collision with a metal were 1.6 decades off, too high in 12, which passes (rev-vdW-DF2 was 1.0 decades off, too high in 10, and passes). The 43 full layers' densities were 27% off, which misses. On metals the outcome was right for 42 of 43 molecules that react on heating, and 18 of 27 that leave whole, which misses. Another 5 of its slowest cases hadn't ended. No rate was checked for a precursor of Mo, Ru or Hf, on a native oxide, or for any precursor on a layer. These are calculated steps on ideal slabs, and no forecast of whether or where a film grows, even where the methods agree. A rule that we built on such steps called 22 of 50 published cases of selective deposition rightly (44%), where always saying “no selectivity” gets 25."], "members": [{"member": "AlN(0001), with NH₂ on three in four of the top Al atoms and NH₃ on the rest", "r²SCAN+rVV10": -0.53, "rev-vdW-DF2": -0.4, "optB88-vdW": -0.34}, {"member": "amorphous Al₂O₃ with 7.2 OH per nm²", "r²SCAN+rVV10": 0.17, "rev-vdW-DF2": 0.22, "optB88-vdW": 0.32}, {"member": "amorphous HfO₂ with 6.7 OH per nm²", "r²SCAN+rVV10": 0.2, "rev-vdW-DF2": 0.23, "optB88-vdW": 0.34}, {"member": "amorphous SiO₂ with 4.1 OH per nm²", "r²SCAN+rVV10": -0.01, "rev-vdW-DF2": 0.16, "optB88-vdW": 0.26}, {"member": "amorphous Ta₂O₅ with 4.7 OH per nm²", "r²SCAN+rVV10": 0.2, "rev-vdW-DF2": 0.24, "optB88-vdW": 0.38}, {"member": "amorphous TiO₂ with 4.1 OH per nm²", "r²SCAN+rVV10": 0.24, "rev-vdW-DF2": 0.26, "optB88-vdW": 0.31}, {"member": "hydroxylated monoclinic ZrO₂(-111), with 4.5 bridging OH per nm²", "note": "Its binding on ZrO₂ has these doubts. The face has rearranged under the bound molecule, in that 1 of its Zr–O bonds parted. The binding includes that, and no barrier to it was searched for.", "r²SCAN+rVV10": 0.37, "rev-vdW-DF2": 0.42, "optB88-vdW": 0.47}, {"member": "methylated amorphous SiO₂ (a model of SiOCH), with 2.8 Si–CH₃ and 1.4 OH per nm²", "r²SCAN+rVV10": -0.23, "rev-vdW-DF2": -0.09, "optB88-vdW": 0.01}, {"member": "β-Si₃N₄(0001) with 6.0 OH and 6.0 NH per nm²", "r²SCAN+rVV10": -0.22, "rev-vdW-DF2": -0.09, "optB88-vdW": -0.02}], "agreement": {"margin": 0.05, "all methods": {"on_each_member's_sign": {"agree": 6, "disagree": 0, "too_close_to_tell": 3}, "on_each_pair's_order": {"agree": 28, "disagree": 0, "too_close_to_tell": 8}}, "rev-vdW-DF2 against r²SCAN+rVV10": {"on_each_member's_sign": {"agree": 8, "disagree": 0, "too_close_to_tell": 1}, "on_each_pair's_order": {"agree": 29, "disagree": 0, "too_close_to_tell": 7}, "mean_difference": 0.0844, "mean_absolute_difference_as_percent_of_the_mean_size": 35.0, "mean_absolute_difference_in_changes_between_members_as_percent_of_their_mean_size": 19.6}, "optB88-vdW against r²SCAN+rVV10": {"on_each_member's_sign": {"agree": 6, "disagree": 0, "too_close_to_tell": 3}, "on_each_pair's_order": {"agree": 28, "disagree": 0, "too_close_to_tell": 8}, "mean_difference": 0.171, "mean_absolute_difference_as_percent_of_the_mean_size": 71.0, "mean_absolute_difference_in_changes_between_members_as_percent_of_their_mean_size": 22.8}}}]}